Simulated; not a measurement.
{"material": "amorphous Zn₇₅In₁₆Al₉ oxide", "family": "amorphous oxide semiconductors", "design": {"base": "Zn", "second": "Al", "second_percent": 9, "third": "In", "third_percent": 16, "fourth": null, "fourth_percent": 0}, "nominal_atomic_percent": {"Al": 4.24, "In": 7.53, "O": 52.94, "Zn": 35.29}, "method": "One cell of this glass, which learned potentials quenched from the melt and DFT then relaxed. One cell's values scatter about the glass's. Springs kept the hot anions from pairing. So fast a quench leaves more disorder than a real glass has, and the composition may really crystallise or unmix. VASP then calculated the cells in r²SCAN+rVV10 at one k-point, without spin. A cell counts as relaxed if no force is over 0.15 eV/Å. A learned potential proposes how the ions follow a strain or a field, and directions in which it slides are pinned. That can leave one cell's modulus a fifth too high. The moduli are Voigt's averages, an upper bound. Neighbours are counted within 1.32 times the cation's usual distance to its three nearest anions, and their means are over the cations. The mean bond length averages each kind of bond's median. The formation energy is from the elements' crystals and molecules, whose runs had their own cutoff and k-meshes, with no correction. The electrons' responses are plain r²SCAN's. The spectrum is of independent electrons on a finer mesh, with the empty bands raised by HSE06's shift. Tauc's line is fitted where α is 30,000 to 200,000 per cm, and no gap is given where it ends well below the cells' lowest transitions. The index is at 633 nm, from ε∞ in a finite field, with that spectrum's dispersion.", "check_against_measurements": {"summary": "Against measurements on dense films and bulk glasses of oxides and oxynitrides, this method's mean error, and its root-mean-square error in a change, were: density 1% low and 5% (45 cases); Young's modulus 18% low and 21% (29 cases); index 1% high and 3% (34 cases); dielectric constant κ 3% low and 37% (76 cases); Tauc gap 13% low and 23% (31 cases, and 1 with no value). Over amorphous materials of all sorts, they were 1% high and 2% for 50 bond lengths, and 1% high and 13% for 53 coordination numbers. No formation energy or thermal conductivity was compared.", "properties": {"density": {"bar": "met", "least_change_taken_as_resolved": "12%"}, "Young's modulus": {"bar": "missed, with an error in a change of 21% (23% among films), against a bar of 11% and 64% for predicting no change", "least_change_taken_as_resolved": "26%"}, "refractive index": {"bar": "missed, with an error in a change of 4.1% among films, against a bar of 3.5% and 19% for predicting no change", "least_change_taken_as_resolved": "7%"}, "dielectric constant κ": {"bar": "missed, with an error in a change of 37% (45% among films), against a bar of 15% and 90% for predicting no change", "least_change_taken_as_resolved": "57%"}, "mean bond length": {"bar": "missed, with an error in a change of 2.7% among films, against a bar of 2% and 22% for predicting no change", "least_change_taken_as_resolved": "4%"}, "mean coordination number": {"bar": "missed, with an error in a change of 13% (15% among films), against a bar of 10% and 69% for predicting no change", "least_change_taken_as_resolved": "17%"}}}, "atoms_in_the_cell": {"Al": 4, "In": 8, "O": 54, "Zn": 36}, "density_g_per_cm3": 5.615, "youngs_modulus_gpa": 101.746, "mean_coordination": 4.396, "mean_bond_length_angstrom": 2.002, "formation_energy_ev_per_atom": -1.751, "bulk_modulus_gpa": 119.24, "shear_modulus_gpa": 37.468, "failures": [], "structure_from_the_learned_potential": {"cubic_cell_side_angstrom": 10.808, "positions_angstrom": {"Al": [[9.218, 1.203, 2.408], [0.371, 9.528, 2.911], [1.315, 9.112, 9.219], [2.117, 2.955, 2.386]], "In": [[4.679, 9.539, 6.474], [7.175, 5.168, 10.797], [8.294, 9.633, 4.611], [10.016, 3.324, 10.518], [7.206, 1.978, 10.359], [3.963, 6.969, 8.77], [9.458, 8.39, 7.312], [6.528, 10.116, 1.742]], "O": [[3.485, 0.746, 0.196], [6.16, 2.705, 4.236], [7.884, 0.399, 3.292], [10.697, 2.122, 8.9], [8.12, 3.789, 9.494], [10.474, 0.039, 2.075], [5.898, 6.458, 9.423], [5.341, 3.287, 7.475], [7.525, 1.297, 8.47], [0.698, 9.106, 7.497], [5.028, 7.485, 6.841], [2.269, 1.378, 3.129], [1.427, 6.826, 4.76], [5.522, 9.015, 0.26], [6.212, 1.266, 1.169], [3.057, 8.813, 9.156], [9.11, 10.489, 6.7], [2.427, 6.526, 7.348], [7.59, 5.36, 6.878], [8.3, 6.964, 10.777], [9.047, 1.664, 0.672], [2.366, 6.095, 1.486], [1.041, 1.506, 5.942], [5.879, 5.54, 1.605], [3.797, 3.596, 2.076], [7.355, 8.429, 2.88], [8.797, 2.923, 6.425], [4.752, 10.382, 3.052], [9.58, 5.273, 4.532], [3.327, 5.245, 9.864], [5.092, 10.582, 8.226], [8.802, 7.765, 5.388], [2.884, 2.344, 8.648], [0.287, 4.998, 9.824], [3.678, 4.709, 5.005], [1.355, 2.92, 0.743], [2.031, 9.236, 2.333], [1.165, 4.057, 3.405], [10.5, 7.912, 2.404], [2.895, 9.563, 5.414], [0.65, 4.183, 6.629], [9.582, 2.507, 3.559], [5.58, 3.467, 10.478], [10.641, 9.591, 4.558], [9.096, 4.555, 1.173], [6.476, 10.219, 5.633], [7.568, 8.6, 8.201], [4.258, 1.277, 5.744], [10.007, 6.477, 7.859], [0.601, 7.839, 10.202], [6.254, 5.629, 4.236], [8.312, 9.678, 0.409], [4.158, 7.161, 3.597], [0.82, 10.58, 10.02]], "Zn": [[5.995, 7.068, 2.843], [0.264, 2.974, 4.866], [1.747, 4.78, 0.185], [2.556, 5.886, 3.391], [5.679, 0.767, 4.314], [8.002, 2.655, 4.716], [1.806, 1.452, 10.146], [4.774, 6.313, 5.32], [1.352, 7.697, 1.153], [7.264, 3.553, 7.682], [1.272, 2.59, 7.616], [0.204, 10.615, 6.148], [6.781, 6.824, 7.728], [3.097, 0.081, 1.94], [4.161, 5.348, 0.847], [10.385, 7.069, 4.251], [4.332, 10.065, 10.011], [9.933, 4.42, 2.823], [1.827, 8.078, 6.205], [4.592, 2.24, 0.877], [9.541, 4.856, 6.649], [5.552, 4.166, 3.075], [9.931, 6.581, 9.911], [9.951, 10.637, 0.107], [4.766, 3.243, 5.615], [7.857, 6.049, 5.042], [4.406, 1.497, 7.728], [2.594, 0.826, 4.932], [9.313, 1.502, 7.711], [8.788, 8.079, 1.508], [4.295, 3.79, 9.042], [3.535, 8.917, 3.619], [2.027, 5.207, 5.804], [0.972, 5.68, 8.197], [7.057, 8.396, 10.098], [7.127, 10.453, 7.614]]}}, "structure_relaxed_by_dft": {"cubic_cell_side_angstrom": 10.787, "positions_angstrom": {"Al": [[9.2, 1.2, 2.403], [0.374, 9.499, 2.907], [1.308, 9.092, 9.193], [2.105, 2.955, 2.386]], "In": [[4.67, 9.533, 6.446], [7.158, 5.151, 10.776], [8.278, 9.612, 4.601], [9.999, 3.314, 10.506], [7.193, 1.971, 10.342], [3.959, 6.967, 8.743], [9.44, 8.377, 7.298], [6.51, 10.095, 1.74]], "O": [[3.477, 0.759, 0.186], [6.148, 2.702, 4.214], [7.862, 0.407, 3.294], [10.686, 2.113, 8.892], [8.12, 3.787, 9.475], [10.441, 0.021, 2.069], [5.886, 6.462, 9.412], [5.332, 3.277, 7.462], [7.507, 1.315, 8.444], [0.693, 9.088, 7.48], [5.019, 7.479, 6.827], [2.267, 1.38, 3.12], [1.429, 6.806, 4.746], [5.484, 8.977, 0.286], [6.196, 1.264, 1.176], [3.046, 8.8, 9.132], [9.098, 10.474, 6.686], [2.431, 6.508, 7.336], [7.566, 5.332, 6.873], [8.27, 6.946, 10.766], [9.027, 1.656, 0.668], [2.367, 6.094, 1.473], [1.045, 1.505, 5.933], [5.871, 5.538, 1.6], [3.775, 3.603, 2.065], [7.347, 8.423, 2.879], [8.802, 2.906, 6.398], [4.74, 10.352, 3.044], [9.566, 5.249, 4.533], [3.323, 5.25, 9.842], [5.095, 10.547, 8.213], [8.776, 7.745, 5.383], [2.888, 2.345, 8.637], [0.274, 4.986, 9.812], [3.667, 4.683, 4.981], [1.336, 2.915, 0.747], [2.029, 9.222, 2.317], [1.164, 4.067, 3.4], [10.483, 7.889, 2.397], [2.878, 9.548, 5.405], [0.652, 4.177, 6.628], [9.58, 2.501, 3.547], [5.586, 3.46, 10.451], [10.62, 9.556, 4.553], [9.054, 4.539, 1.174], [6.472, 10.19, 5.616], [7.557, 8.585, 8.187], [4.259, 1.252, 5.741], [9.982, 6.465, 7.844], [0.589, 7.817, 10.166], [6.238, 5.611, 4.235], [8.272, 9.667, 0.398], [4.149, 7.131, 3.587], [0.818, 10.551, 10.007]], "Zn": [[5.996, 7.059, 2.847], [0.24, 2.982, 4.877], [1.747, 4.771, 0.182], [2.543, 5.846, 3.378], [5.682, 0.771, 4.289], [7.989, 2.656, 4.692], [1.789, 1.453, 10.121], [4.757, 6.299, 5.316], [1.358, 7.691, 1.134], [7.26, 3.515, 7.671], [1.282, 2.591, 7.605], [0.222, 10.592, 6.134], [6.773, 6.813, 7.704], [3.099, 0.083, 1.928], [4.156, 5.399, 0.841], [10.363, 7.051, 4.251], [4.321, 10.05, 9.997], [9.926, 4.419, 2.811], [1.829, 8.058, 6.187], [4.578, 2.249, 0.872], [9.519, 4.841, 6.657], [5.506, 4.171, 3.069], [9.89, 6.561, 9.893], [9.923, 10.609, 0.099], [4.763, 3.223, 5.602], [7.843, 6.027, 5.038], [4.408, 1.487, 7.725], [2.593, 0.822, 4.917], [9.313, 1.489, 7.692], [8.775, 8.062, 1.502], [4.289, 3.797, 9.022], [3.518, 8.882, 3.608], [2.027, 5.196, 5.798], [0.972, 5.679, 8.196], [7.016, 8.36, 10.077], [7.116, 10.441, 7.594]]}}, "run_times": ["melt and quench on the learned potential PET-MAD-S 1.6 (with VASP's single points, to correct its pressure), 6 runs (100 to 102 atoms): 1,795 to 4,294 s each on 16 vCPUs (AMD EPYC, Intel Xeon).", "r²SCAN+rVV10 relaxation in VASP, 6 runs (100 to 102 atoms): 907 to 11,876 s each on 16 vCPUs (AMD EPYC, Intel Xeon).", "r²SCAN response to a field in VASP, 4 runs (100 to 102 atoms): 1,595 to 4,243 s each on 16 vCPUs (AMD EPYC, Intel Xeon).", "r²SCAN+rVV10 force constants in VASP, 4 runs (100 to 102 atoms): 2,148 to 3,508 s each on 16 vCPUs (AMD EPYC).", "r²SCAN+rVV10 elastic constants in VASP, 6 runs (100 to 102 atoms): 2,770 to 4,500 s each on 16 vCPUs (AMD EPYC, Intel Xeon).", "HSE06 levels in VASP, 4 runs (100 to 102 atoms): 201 to 492 s each on 16 vCPUs (AMD EPYC, Intel Xeon).", "r²SCAN optical spectrum in VASP, 4 runs (100 to 102 atoms): 1,570 to 3,569 s each on 16 vCPUs (AMD EPYC, Intel Xeon)."]}